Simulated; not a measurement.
{"property": "hyperfine couplings of a paramagnetic defect, as ESR and ENDOR would see them", "host": "hafnon, HfSiO₄", "formula": "HfSiO4", "defect": "F on a site of O next to a vacancy of O", "symbol": "F_O–v_O", "charge": 0, "spin_S": "1/2", "method": "Every coupling is calculated by DFT, and not measured, in the plane-wave PAW program VASP 6.6.1 (a patched build), with the tensors as in Szász, Hornos, Marsman and Gali (Phys. Rev. B 88, 075202). Each is under its method's name: the screened hybrid HSE06; DD-PBE0, an unscreened hybrid with a share of 1/ε∞ = 0.269 of exact exchange (with ε∞ from r²SCAN in our DFT code); the meta-GGA r²SCAN; or the GGA PBEsol. With less exact exchange a trapped carrier tends to spread further. The cell has 180 sites, on r²SCAN's lattice from our DFT code, with the Γ point alone, a cutoff of 400 eV and the PAW files F, Hf_sv, O and Si_GW. The starting structure and the spin came from an earlier search over sites, shapes and spins, in r²SCAN and HSE06 in our DFT code. HSE06 relaxed it at that spin, aiming at forces under 0.05 eV/Å. Each method was then made self-consistent at that one structure and spin, from HSE06's orbitals. The contact term includes VASP's perturbative term for the core's polarisation at F and O, which VASP finds with a GGA's potential in every method. It leaves out the frozen core's polarisation at Hf and Si. No quadrupole coupling is given for Hf, as the field gradient there depends too much on the PAW file or on spin–orbit coupling. The calculation is scalar-relativistic, with no spin–orbit coupling, and so has no g shift and no orbital term. It has no vibrations either. Nuclear spins, moments and abundances are from EasySpin's table, after Stone (IAEA INDC(NDS)-0658 and 0650).", "lab_check": "Couplings of a host's own d metal, or of a guest like it, with spin in its d shell are hardly checked, and may be as poor as those of other transition metals. For transition-metal guests' own nuclei, the method missed its check against 28 measured couplings: HSE06's median error in a coupling's size was 39%, with 8 within 30%. DD-PBE0's was 39%, r²SCAN's 51% and PBEsol's 48%. Even the 16 d³ and d⁵ ions of V to Fe, which have little orbital moment, were all too small in size in HSE06, by 30 to 57%. The 5 d⁷ and d⁸ ions of Co, Ni and Cu, whose orbital term is left out, were all too large, by 15 to 216%. For nuclei other than transition-metal guests' own, the method passed its check against 73 measured couplings of 45 centres: HSE06's median error in a coupling's size was 7%, with 65 within 30%. DD-PBE0's was 7%, r²SCAN's 10% and PBEsol's 19%. HSE06's median error in 16 measured quadrupole couplings' sizes was 8%, and 58 of 71 centres had the point group of their source's model. Signs weren't checked, and many of the measured values were read from abstracts or from others' tables. Another 8 measured centres have no finished calculation.", "known_error": "In tests in HSE06 on a few centres, the largest coupling of the atom with the most spin changed by up to 7% in a cell twice as large (5 centres, in SiC, AlN, Si₃N₄ and HfO₂), by up to 3% with a higher cutoff and finer grids (9 centres), and by under 1% when relaxed further (10). In the first two of those tests, weaker couplings changed by up to 11% and 6%. All of those were at the Γ point. For five more centres in smaller cells of InGaZnO₄, In₂O₃ and ZnO, three of them at a mean-value point, the higher cutoff and finer grids changed none by over 4%. In narrower gaps the spin reaches further, and the errors are larger: for Se⁺ in Si, in PBEsol, 512 sites on a mesh changed the nearest Si's coupling by about 20%, and a weaker one by over a factor of two. Each PAW file was tested on a few small radicals or free ions, against all-electron X2C in PySCF in the same functional, with the coupling's operator by our own code. Each isotope below has VASP's error in a for the worst test with s-like spin, and for the worst with pure p or d spin, whose a comes from polarisation alone, where there was such a test. Those errors are percentages of the all-electron HSE06 value, and a positive one lies on the side away from zero. With p or d spin, much of r²SCAN's and PBEsol's difference from HSE06 in a is this error in the core's treatment, so b and the atoms' spins compare the functionals more fairly. The field gradients weren't tested in that way. Quadrupole couplings of B, Zn, Ga, Ge and In may be somewhat off. Searching 61 defects again, with three times the random moves, found a lower state at 7 of their 183 stable charges (4%).", "definitions": "Couplings are for H = S·A·I, with the state's whole spin S, and include the sign of the isotope's magnetic moment. The isotropic part a is the contact term. The axial part b is half of the dipolar principal value of largest size, so an axial tensor has a + 2b along its axis and a − b across it. At g = 2, 28.0 MHz splits a line by 1 mT. Vzz is the electric field gradient's principal value of largest size, and η is |Vxx − Vyy|/|Vzz|. In the methods other than HSE06, b and Vzz are from the principal values whose axes lie nearest to HSE06's. An atom's spin is the net spin, in electrons, of all the space that is nearer to it than to any other atom, so a vacancy's is shared among its neighbours. The parts by angular momentum are those within its PAW sphere, which misses much of a diffuse orbital and can take in some of a neighbour's. Places are in Å from the defect's middle. They and the axes are in the Cartesian frame of the primitive cell below. A small v is a vacancy.", "notes": ["In the search this charge was never the lowest, at any Fermi level in the gap, so it would be seen only out of equilibrium, as after light or irradiation.", "Spin lies in the d shell of Hf. Except in high-spin d⁵ and octahedral d³, the missing orbital term can change its couplings by up to a factor of three, or even their sign."], "structure_in_HSE06": {"in_words": "One F lies on a 3-fold site of O, with 2 Hf at 2.06 to 2.27 Å, 1 Si at 2.35 Å and 1 O at 2.39 Å. A 3-fold site of O is empty, 2.59 Å from the F. Of the host's other atoms, these have drawn together: Hf–Si from 3.61 to 2.98 Å.", "atoms_as_element_x_y_z_spin": ["F 0.00 1.29 -0.03 0.06", "Si 0.00 -0.79 1.07 0.41", "Hf 0.00 3.32 -0.41 0.01", "Hf 0.00 -3.42 -0.32 0.06", "Hf 0.00 -0.01 -1.88 0.17", "O 0.00 -2.13 -2.19 0.01", "O 0.00 2.04 -2.30 0.00", "O -1.20 -0.23 2.12 0.02", "O 1.20 -0.24 2.12 0.02", "O 1.21 3.24 1.50 0.00", "O -1.21 3.24 1.50 0.00", "O -2.05 -0.07 -1.44 0.01", "O 2.05 -0.07 -1.44 0.01", "O -2.07 3.23 -0.80 0.00", "O 2.08 3.23 -0.81 0.00", "O 1.24 -3.52 1.55 0.05", "O -1.24 -3.52 1.55 0.05"]}, "spin_on_all_atoms_by_element": {"HSE06": {"F": 0.06, "Hf": 0.26, "O": 0.24, "Si": 0.44}, "DD-PBE0": {"F": 0.07, "Hf": 0.26, "O": 0.24, "Si": 0.44}, "r²SCAN": {"F": 0.06, "Hf": 0.27, "O": 0.24, "Si": 0.43}, "PBEsol": {"F": 0.06, "Hf": 0.27, "O": 0.26, "Si": 0.41}}, "isotopes": {"¹⁹F": {"I": "1/2", "γ/2π_MHz/T": 40.078, "natural_abundance_percent": 100.0, "tests_on_radicals": {"with s-like spin": {"all_electron_a_in_HSE06_MHz": 999, "VASP's_error_percent": {"HSE06": -1, "r²SCAN": 7, "PBEsol": 0}}, "with pure p spin": {"all_electron_a_in_HSE06_MHz": 153, "VASP's_error_percent": {"HSE06": 32, "r²SCAN": 205, "PBEsol": 59}}, "VASP's_error_in_b_in_HSE06_percent": 1}}, "¹⁷⁷Hf": {"I": "7/2", "γ/2π_MHz/T": 1.728, "Q_barn": 3.37, "natural_abundance_percent": 18.6, "tests_on_radicals": {"with pure d spin": "none", "with s-like spin": {"all_electron_a_in_HSE06_MHz": 511, "VASP's_error_percent": {"HSE06": 10, "r²SCAN": 10, "PBEsol": 12}}, "VASP's_error_in_b_in_HSE06_percent": -7}}, "²⁹Si": {"I": "1/2", "γ/2π_MHz/T": -8.465, "natural_abundance_percent": 4.6832, "tests_on_radicals": {"with s-like spin": {"all_electron_a_in_HSE06_MHz": -416, "VASP's_error_percent": {"HSE06": 1, "r²SCAN": -5, "PBEsol": 2}}, "with pure p spin": {"all_electron_a_in_HSE06_MHz": -145, "VASP's_error_percent": {"HSE06": 3, "r²SCAN": -15, "PBEsol": 8}}, "VASP's_error_in_b_in_HSE06_percent": -1}}, "¹⁷O": {"I": "5/2", "γ/2π_MHz/T": -5.774, "Q_barn": -0.0256, "natural_abundance_percent": 0.038, "tests_on_radicals": {"with s-like spin": {"all_electron_a_in_HSE06_MHz": -275, "VASP's_error_percent": {"HSE06": 3, "r²SCAN": 15, "PBEsol": 6}}, "with pure p spin": {"all_electron_a_in_HSE06_MHz": -58.8, "VASP's_error_percent": {"HSE06": 5, "r²SCAN": 69, "PBEsol": 19}}, "VASP's_error_in_b_in_HSE06_percent": 2}}}, "about_the_shells": "No symmetry was imposed on the runs. The approximate point group has those of the crystal's operations that keep the nearby atoms within 0.07 Å (0.2 Å in a flexible network, if its bonds match), and the main spins and their couplings within 15%, in HSE06 or on a mesh if one was run. Spins and tensors are averaged over it, since the supercell and its k-point often have less symmetry than the defect. Where they split like nuclei by more than that, the group found is too low. A shell is the nuclei of one element that lie about as far from the defect's middle and whose principal values match within about 5% of the largest, by symmetry or by chance. Its values are their mean, and its place, neighbours and axis are those of one of them. Only the defect's own atoms, those with the most spin and the most strongly coupled are given, and none that lies nearly as close to the defect's image in the next cell. The values are for one frozen structure, whose spin can be gathered on fewer atoms than ESR finds. A real centre that hops or tunnels between like distortions shows their average, and one on another of the host's sites may differ.", "approximate_point_group": "Cs", "shells": [{"nucleus": "¹⁹F", "count": 1, "role": "the defect's own", "place_Å": "0.00 1.29 -0.03", "from_the_nearest_atom_with_the_most_spin_Å": 2.35, "neighbours": "2 Hf at 2.06 to 2.27 Å and 1 Si at 2.35 Å", "spin_on_each_atom": {"HSE06": 0.064, "DD-PBE0": 0.065, "r²SCAN": 0.063, "PBEsol": 0.06}, "spin_in_its_sphere_in_HSE06": {"s": 0.005, "p": 0.021}, "isotropic_a_MHz": {"HSE06": 528, "DD-PBE0": 534, "r²SCAN": 536, "PBEsol": 477}, "core's_part_of_a_in_HSE06_MHz": -25.3, "axial_b_MHz": {"HSE06": 52.7, "DD-PBE0": 53.2, "r²SCAN": 53.1, "PBEsol": 49.9}, "principal_values_in_HSE06_MHz": [633, 476, 474], "axis_of_b_in_HSE06": "0.00 0.97 -0.24"}, {"nucleus": "¹⁷⁷Hf", "count": 1, "place_Å": "0.00 -0.01 -1.88", "from_the_nearest_atom_with_the_most_spin_Å": 3.05, "neighbours": "6 O at 2.09 to 2.26 Å and 1 F at 2.27 Å", "spin_on_each_atom": {"HSE06": 0.172, "DD-PBE0": 0.171, "r²SCAN": 0.177, "PBEsol": 0.163}, "spin_in_its_sphere_in_HSE06": {"s": 0.004, "p": 0.005, "d": 0.116}, "isotropic_a_MHz": {"HSE06": 129, "DD-PBE0": 130, "r²SCAN": 125, "PBEsol": 122}, "axial_b_MHz": {"HSE06": 8.78, "DD-PBE0": 8.88, "r²SCAN": 7.99, "PBEsol": 9.01}, "principal_values_in_HSE06_MHz": [147, 121, 120], "axis_of_b_in_HSE06": "0.00 -0.43 0.90"}, {"nucleus": "²⁹Si", "count": 1, "role": "the one with the most spin in HSE06", "place_Å": "0.00 -0.79 1.07", "neighbours": "2 O at 1.69 Å", "spin_on_each_atom": {"HSE06": 0.411, "DD-PBE0": 0.414, "r²SCAN": 0.404, "PBEsol": 0.383}, "spin_in_its_sphere_in_HSE06": {"s": 0.006, "p": 0.16, "d": 0.015}, "isotropic_a_MHz": {"r²SCAN": -67.4}, "axial_b_MHz": {"HSE06": -58.4, "DD-PBE0": -58.8, "r²SCAN": -57.7, "PBEsol": -53.9}, "principal_values_in_HSE06_MHz": [-135, 42.8, 38.0], "axis_of_b_in_HSE06": "0.00 0.85 -0.53"}, {"nucleus": "¹⁷⁷Hf", "count": 1, "place_Å": "0.00 -3.42 -0.32", "from_the_nearest_atom_with_the_most_spin_Å": 2.98, "neighbours": "7 O at 2.08 to 2.27 Å", "spin_on_each_atom": {"HSE06": 0.061, "DD-PBE0": 0.06, "r²SCAN": 0.055, "PBEsol": 0.064}, "spin_in_its_sphere_in_HSE06": {"s": 0.002, "p": 0.001, "d": 0.04}, "isotropic_a_MHz": {"HSE06": 45.6, "DD-PBE0": 46.0, "r²SCAN": 36.1, "PBEsol": 47.8}, "axial_b_MHz": {"HSE06": 2.62, "DD-PBE0": 2.67, "r²SCAN": 1.98, "PBEsol": 2.87}, "principal_values_in_HSE06_MHz": [50.8, 43.4, 42.6], "axis_of_b_in_HSE06": "0.00 0.86 0.51"}, {"nucleus": "¹⁷O", "count": 2, "place_Å": "1.24 -3.52 1.55", "from_the_nearest_atom_with_the_most_spin_Å": 3.03, "neighbours": "1 Si at 1.63 Å and 2 Hf at 2.12 to 2.25 Å", "spin_on_each_atom": {"HSE06": 0.054, "DD-PBE0": 0.054, "r²SCAN": 0.054, "PBEsol": 0.053}, "spin_in_its_sphere_in_HSE06": {"s": 0.003, "p": 0.028}, "isotropic_a_MHz": {"HSE06": -28.6, "DD-PBE0": -28.8, "r²SCAN": -31.1, "PBEsol": -26.8}, "core's_part_of_a_in_HSE06_MHz": 4.61, "axial_b_MHz": {"HSE06": -6.24, "DD-PBE0": -6.28, "r²SCAN": -6.46, "PBEsol": -5.88}, "principal_values_in_HSE06_MHz": [-41.0, -22.5, -22.2], "axis_of_b_in_HSE06": "-0.39 0.92 -0.11", "quadrupole_coupling_eQVzz/h_MHz": {"HSE06": -2.89, "DD-PBE0": -2.9, "r²SCAN": -2.7, "PBEsol": -2.57}, "η_in_HSE06": 0.99}, {"nucleus": "¹⁷⁷Hf", "count": 1, "place_Å": "0.00 3.32 -0.41", "from_the_nearest_atom_with_the_most_spin_Å": 4.36, "neighbours": "1 F at 2.06 Å and 7 O at 2.07 to 2.29 Å", "spin_on_each_atom": {"HSE06": 0.006, "DD-PBE0": 0.006, "r²SCAN": 0.006, "PBEsol": 0.007}, "spin_in_its_sphere_in_HSE06": {"p": 0.001, "d": 0.005}, "isotropic_a_MHz": {"HSE06": 17.7, "DD-PBE0": 17.7, "r²SCAN": 17.4, "PBEsol": 19.1}, "axial_b_MHz": {"HSE06": 1.08, "DD-PBE0": 1.08, "r²SCAN": 1.04, "PBEsol": 1.19}, "principal_values_in_HSE06_MHz": [19.9, 16.7, 16.5], "axis_of_b_in_HSE06": "0.00 1.00 0.04"}, {"nucleus": "¹⁷O", "count": 2, "place_Å": "-1.20 -0.23 2.12", "from_the_nearest_atom_with_the_most_spin_Å": 1.69, "neighbours": "1 Si at 1.69 Å and 2 Hf at 2.11 to 2.25 Å", "spin_on_each_atom": {"HSE06": 0.024, "DD-PBE0": 0.024, "r²SCAN": 0.024, "PBEsol": 0.024}, "spin_in_its_sphere_in_HSE06": {"p": 0.012}, "isotropic_a_MHz": {"HSE06": -3.02, "DD-PBE0": -3.13, "r²SCAN": -6.27, "PBEsol": -1.44}, "core's_part_of_a_in_HSE06_MHz": 2.32, "axial_b_MHz": {"HSE06": -3.5, "DD-PBE0": -3.55, "r²SCAN": -3.26, "PBEsol": -3.24}, "principal_values_in_HSE06_MHz": [-10.0, 0.79, 0.17], "axis_of_b_in_HSE06": "-0.17 0.93 -0.34", "quadrupole_coupling_eQVzz/h_MHz": {"HSE06": -3.32, "DD-PBE0": -3.33, "r²SCAN": -3.19, "PBEsol": -3.02}, "η_in_HSE06": 0.77}, {"nucleus": "¹⁷O", "count": 1, "place_Å": "0.00 -2.20 3.68", "from_the_nearest_atom_with_the_most_spin_Å": 2.97, "neighbours": "1 Si at 1.63 Å and 2 Hf at 2.13 to 2.24 Å", "spin_on_each_atom": {"HSE06": 0.012, "DD-PBE0": 0.012, "r²SCAN": 0.013, "PBEsol": 0.013}, "spin_in_its_sphere_in_HSE06": {"s": 0.001, "p": 0.004}, "isotropic_a_MHz": {"HSE06": -6.91, "DD-PBE0": -6.82, "r²SCAN": -8.01, "PBEsol": -7.7}, "core's_part_of_a_in_HSE06_MHz": 0.66, "axial_b_MHz": {"HSE06": -1.25, "DD-PBE0": -1.27, "r²SCAN": -1.43, "PBEsol": -1.24}, "principal_values_in_HSE06_MHz": [-9.4, -5.7, -5.62], "axis_of_b_in_HSE06": "0.00 -0.06 1.00", "quadrupole_coupling_eQVzz/h_MHz": {"HSE06": -2.9, "DD-PBE0": -2.91, "r²SCAN": -2.73, "PBEsol": -2.62}, "η_in_HSE06": 0.91}], "agreement_between_methods": {"about": "Each is against HSE06. The overlap is 1 − Σ|s − s′|/Σ(|s| + |s′|) over all atoms, and is 1 where their spins are the same. The counts and the mean are over the shells above that have a principal value of 5 MHz or more in HSE06, and the mean is of the changes' sizes, in the principal value whose axis lies nearest to that of HSE06's largest. DD-PBE0 has nearly HSE06's share of exact exchange in this host, so their agreement is little test.", "DD-PBE0": {"overlap_of_the_atoms'_spins": 1.0, "shells_with_the_same_sign_of_a": "8 of 8", "same_strongest_shell": true, "mean_change_in_the_largest_principal_value_percent": 1}, "r²SCAN": {"overlap_of_the_atoms'_spins": 0.98, "shells_with_the_same_sign_of_a": "8 of 8", "same_strongest_shell": true, "mean_change_in_the_largest_principal_value_percent": 14}, "PBEsol": {"overlap_of_the_atoms'_spins": 0.96, "shells_with_the_same_sign_of_a": "8 of 8", "same_strongest_shell": true, "mean_change_in_the_largest_principal_value_percent": 8}}, "host_crystal": {"space_group": "I4_1/amd", "primitive_cell_Å": ["3.2906 3.2906 2.9854", "-3.2906 -3.2906 2.9854", "3.2906 -3.2906 -2.9854"], "supercell_matrix": [[3, 1, 1], [-1, 0, 2], [-2, -3, -2]], "nearest_image_Å": 13.7}, "run_times": ["a rough start in PBEsol or PBEsol+U, an HSE06 relaxation, and the couplings in HSE06 and then in the three other methods, in VASP (179 atoms): 12,499 s on 16 vCPUs (AMD EPYC)."]}